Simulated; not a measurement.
{"formula": "Sr2AlGeP", "space_group": "P2_1/m", "property": "point defect", "of": {"defect": "Gd on Sr's site", "site": ["Sr", "2e", 0.2295, 0.25, 0.9625]}, "method": {"name": "HSE06 supercell at one k-point, with the atoms held where r²SCAN+rVV10 left them after a search in PBEsol, and corrected for its size, with the 4f electrons of Gd held in the core, as many as Gd³⁺ has", "program": "VASP 6.6.1, with our DFT code for the band gap and the permittivities, and pydefect 0.10.1 for the correction", "known_error": "This sort of defect wasn't checked systematically, but donors' levels deeper than 0.1 eV were 0.3 eV from measured ones on average, and anion vacancies' 0.5 eV; any level at which the 4f shell of Gd gains or loses an electron is missing, and so is any charge that needs one."}, "notes": ["Charges from +1 to −1 were calculated, in a supercell of 50 atoms whose images lie 10.9 Å apart. There, at one mean-value k-point, away from Γ, VASP relaxed eleven defect structures with PBEsol, and then, with r²SCAN+rVV10, the best at each charge that the defect held. A relaxation stops, often at its first step in the second functional, once it is predicted to gain under 4 meV more in the first or 8 meV in the second, and that gain is counted. One that runs out of steps may have up to 50 meV left. The size correction (after Kumagai and Oba) uses a static permittivity of 17 to 22 by axis. Of two sites it is on the one that is lowest at a charge of +1, by 0.19 eV in PBEsol. Its other charges were started only there, and on another site its levels may differ.", "Only the nearest neighbours are listed, so longer bonds may be left out."], "caution": "Some of these results are doubtful; see the notes after them.", "structure": {"cell": {"a": 7.521, "b": 4.246, "c": 9.296, "beta": 107.16}, "sites": [["Sr", "2e", 0.176, 0.25, 0.4004], ["Sr", "2e", 0.2295, 0.25, 0.9625], ["Al", "2e", 0.5078, 0.25, 0.7311], ["Ge", "2e", 0.6812, 0.25, 0.3031], ["P", "2e", 0.8235, 0.25, 0.8238]], "relaxed_in": "r²SCAN+rVV10", "starting_structure": "a calculated one from the Alexandria database"}, "values": {"host_band_gap_eV": 0.68, "stable_charges": [1, 0], "transition_levels": [{"charges": "+1/0", "above_valence_band_eV": null, "below_conduction_band_eV": null}]}, "ground_state": {"method": "r²SCAN+rVV10", "program": "our DFT code", "energy_above_hull_meV_per_atom": 47, "magnetic_order": "none"}, "notes_on_the_results": {"notes": ["VASP then ran HSE06 on two of the defect's structures and on the perfect cell, with the atoms held. Those are the states that were stable in r²SCAN or might become so, and the hybrid hasn't tested any other charge. The valence-band top is the perfect cell's highest level, moved by r²SCAN's step from its k-point to the true top, and the gap of 0.7 eV is HSE06's by our DFT code.", "A carrier is widely spread in the hybrid. In so small a cell its exchange with itself and the size correction then make its level too deep, so that isn't settled.", "As the Fermi level rises through the gap, the defect's charge goes from +1 to 0. (+1/0) isn't settled, and came out 0.58 eV above the valence-band top and 0.10 eV below the conduction-band bottom. No negative state was found to be stable in the gap.", "Counting from the valence-band top, the study from r²SCAN+rVV10's energies, in the same gap, has (+1/0) shallow, about 0.016 eV from the conduction-band bottom by a hydrogen-like model.", "At a charge of +1, it has 3 P at 2.72 to 2.80 Å, 2 Ge at 3.40 Å and 1 Al at 3.42 Å, where Sr had 3 P at 2.94 to 3.01 Å, 1 Al at 3.42 Å and 2 Ge at 3.47 Å. At a charge of 0, with one unpaired electron, it has 3 P at 2.73 to 2.81 Å, 1 Al at 3.39 Å and 2 Ge at 3.40 Å, where Sr had 3 P at 2.94 to 3.01 Å, 1 Al at 3.42 Å and 2 Ge at 3.47 Å.", "At a charge of 0 a carrier has a wide orbital, which in so small a cell gains up to 0.09 eV too much by exchange with itself, so it may be bound that much less.", "The 4f electrons of Gd are held in the core, so any band edge, level or trapping that they would bring is left out. At a charge of −1 the extra electrons spread widely from each of the search's usual starting structures that settled in PBEsol, whose conduction band lies too low. So four distorted starting structures were relaxed again at a k-point where that band lies 0.36 eV higher. None gave a settled structure with those electrons localised in the gap. A DX centre isn't ruled out.", "The remaining notes are on the crystal's structure and ground state.", "In r²SCAN+rVV10, a gap as narrow as this crystal's is often half the real one, or less."]}, "run_times": {"this_property": ["Our DFT code, r²SCAN single point, 2 runs (10 atoms): 9 s (36 k-points) and 24 s (144 k-points) on 4 vCPUs (AMD EPYC).", "Our DFT code, r²SCAN single point with band energies (10 atoms, 84 k-points, bands at 142 k-points): 16 s on 16 vCPUs (AMD EPYC).", "Our DFT code, r²SCAN single point with band energies, 3 runs (10 atoms, 84 k-points): from 18 s to 19 s (both of those: bands at 30 k-points) on 4 vCPUs (AMD EPYC), summing to 55 s.", "Our DFT code, HSE06 single point with band energies (10 atoms, 48 k-points, bands at 4 k-points): 1.9 min on 16 vCPUs (Intel Xeon).", "Our DFT code, r²SCAN single point with band energies (10 atoms, 72 k-points, bands at 4 k-points): 12 s on 4 vCPUs (Intel Xeon).", "Our DFT code, r²SCAN DFPT Γ-point phonons, permittivity and Born charges with their ground state (10 atoms, 84 k-points, 360-point k-mesh for the density and further k-points of its own for the field's response): 4.4 min on 16 vCPUs (Intel Xeon).", "pydefect, finite-size charge corrections, 11 runs: 2 to 4 s each on 4 vCPUs, summing to 27 s.", "Its runs, timed or not, include those on the perfect crystal, and the semilocal search for the defect's structures."]}}